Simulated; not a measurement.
{"formula": "La7GdO12", "space_group": "I2_12_12_1", "property": "shifts of the vibrations at Γ with pressure", "method": {"name": "harmonic modes at Γ, from force constants by displacements in r²SCAN, in cells with 2% less and more volume, with the shape and atoms relaxed, in the same magnetic order", "program": "The DFT code, with our own scripts for the modes and their slopes", "known_error": "We haven't tested a magnet's slopes against measurement, but in 14 insulators without moments, half of 62 measured slopes, all under 10 cm⁻¹ per GPa, were met within 0.4."}, "notes": ["A Grüneisen parameter is −d ln ν/d ln V, and a slope is that times the frequency over the bulk modulus, both at zero pressure and 0 K.", "In our tests, two codes' Grüneisen parameters differed by up to 0.15 for lines above 170 cm⁻¹, and mostly by up to 0.4 for those from 90 to 150, and none under 90 was compared. For a line near 90 cm⁻¹ that pressure softens fast, they were −5.9 and −4.4.", "Polar modes are taken at their transverse frequencies.", "The remaining notes are on the crystal's structure and ground state.", "The gap in r²SCAN is typically 20 to 30% too narrow, by our tests.", "r²SCAN can choose the wrong magnetic order, or give one to a crystal that really has none."], "caution": "The crystal's structure or ground state is in some doubt; see the notes after the results.", "values": {"highest_mode_slope_cm-1_per_GPa": 5.9, "highest_mode_gruneisen_parameter": 1.38, "least_gruneisen_parameter_of_modes_from_50_cm-1": -1.4, "modes": [{"frequency_cm-1": 75, "symmetry": "A", "allowed_in": "Raman", "gruneisen_parameter": -1.4, "slope_cm-1_per_GPa": -0.9, "kinetic_energy_and_motion": "La 92%"}, {"frequency_cm-1": 78, "symmetry": "B2", "allowed_in": "Raman and infrared", "gruneisen_parameter": -0.9, "slope_cm-1_per_GPa": -0.6, "kinetic_energy_and_motion": "La 94%"}, {"frequency_cm-1": 80, "symmetry": "B1", "allowed_in": "Raman and infrared", "gruneisen_parameter": -1.1, "slope_cm-1_per_GPa": -0.7, "kinetic_energy_and_motion": "La 85%"}, {"frequency_cm-1": 81, "symmetry": "B3", "allowed_in": "Raman and infrared", "gruneisen_parameter": -1.3, "slope_cm-1_per_GPa": -0.8, "kinetic_energy_and_motion": "La 91%"}, {"frequency_cm-1": 88, "symmetry": "A", "allowed_in": "Raman", "gruneisen_parameter": 0.7, "slope_cm-1_per_GPa": 0.5, "kinetic_energy_and_motion": "La 79%, Gd 16%"}, {"frequency_cm-1": 89, "symmetry": "B2", "allowed_in": "Raman and infrared", "gruneisen_parameter": 0.2, "slope_cm-1_per_GPa": 0.2, "kinetic_energy_and_motion": "La 94%"}, {"frequency_cm-1": 90, "symmetry": "B3", "allowed_in": "Raman and infrared", "gruneisen_parameter": 0.0, "slope_cm-1_per_GPa": 0.0, "kinetic_energy_and_motion": "La 71%, Gd 23%"}, {"frequency_cm-1": 90, "symmetry": "A", "allowed_in": "Raman", "gruneisen_parameter": 0.5, "slope_cm-1_per_GPa": 0.4, "kinetic_energy_and_motion": "La 85%"}, {"frequency_cm-1": 93, "symmetry": "B1", "allowed_in": "Raman and infrared", "gruneisen_parameter": 0.6, "slope_cm-1_per_GPa": 0.4, "kinetic_energy_and_motion": "La 71%, Gd 25%"}, {"frequency_cm-1": 93, "symmetry": "B2", "allowed_in": "Raman and infrared", "gruneisen_parameter": 0.4, "slope_cm-1_per_GPa": 0.3, "kinetic_energy_and_motion": "La 69%, Gd 26%"}, {"frequency_cm-1": 94, "symmetry": "B1", "allowed_in": "Raman and infrared", "gruneisen_parameter": 0.0, "slope_cm-1_per_GPa": 0.0, "kinetic_energy_and_motion": "La 56%, Gd 39%"}, {"frequency_cm-1": 95, "symmetry": "B3", "allowed_in": "Raman and infrared", "gruneisen_parameter": 0.3, "slope_cm-1_per_GPa": 0.3, "kinetic_energy_and_motion": "La 87%"}, {"frequency_cm-1": 109, "symmetry": "B3", "allowed_in": "Raman and infrared", "gruneisen_parameter": 1.2, "slope_cm-1_per_GPa": 1.1, "kinetic_energy_and_motion": "La 88%"}, {"frequency_cm-1": 110, "symmetry": "B1", "allowed_in": "Raman and infrared", "gruneisen_parameter": 1.1, "slope_cm-1_per_GPa": 1.0, "kinetic_energy_and_motion": "La 90%"}, {"frequency_cm-1": 111, "symmetry": "B2", "allowed_in": "Raman and infrared", "gruneisen_parameter": 1.0, "slope_cm-1_per_GPa": 0.9, "kinetic_energy_and_motion": "La 96%"}, {"frequency_cm-1": 113, "symmetry": "A", "allowed_in": "Raman", "gruneisen_parameter": 1.6, "slope_cm-1_per_GPa": 1.5, "kinetic_energy_and_motion": "La 75%, Gd 18%"}, {"frequency_cm-1": 119, "symmetry": "B3", "allowed_in": "Raman and infrared", "gruneisen_parameter": 1.5, "slope_cm-1_per_GPa": 1.5, "kinetic_energy_and_motion": "La 79%, Gd 18%"}, {"frequency_cm-1": 120, "symmetry": "B2", "allowed_in": "Raman and infrared", "gruneisen_parameter": 1.5, "slope_cm-1_per_GPa": 1.5, "kinetic_energy_and_motion": "La 90%"}, {"frequency_cm-1": 120, "symmetry": "B1", "allowed_in": "Raman and infrared", "gruneisen_parameter": 1.6, "slope_cm-1_per_GPa": 1.6, "kinetic_energy_and_motion": "La 74%, Gd 23%"}, {"frequency_cm-1": 125, "symmetry": "B1", "allowed_in": "Raman and infrared", "gruneisen_parameter": 1.5, "slope_cm-1_per_GPa": 1.5, "kinetic_energy_and_motion": "La 96%"}, {"frequency_cm-1": 127, "symmetry": "B3", "allowed_in": "Raman and infrared", "gruneisen_parameter": 1.4, "slope_cm-1_per_GPa": 1.4, "kinetic_energy_and_motion": "La 82%, Gd 17%"}, {"frequency_cm-1": 127, "symmetry": "B2", "allowed_in": "Raman and infrared", "gruneisen_parameter": 1.3, "slope_cm-1_per_GPa": 1.4, "kinetic_energy_and_motion": "La 76%, Gd 23%"}, {"frequency_cm-1": 130, "symmetry": "B1", "allowed_in": "Raman and infrared", "gruneisen_parameter": 1.6, "slope_cm-1_per_GPa": 1.8, "kinetic_energy_and_motion": "La 95%"}, {"frequency_cm-1": 131, "symmetry": "B3", "allowed_in": "Raman and infrared", "gruneisen_parameter": 1.5, "slope_cm-1_per_GPa": 1.6, "kinetic_energy_and_motion": "La 56%, Gd 40%"}, {"frequency_cm-1": 135, "symmetry": "B2", "allowed_in": "Raman and infrared", "gruneisen_parameter": 1.3, "slope_cm-1_per_GPa": 1.5, "kinetic_energy_and_motion": "La 93%"}, {"frequency_cm-1": 139, "symmetry": "B1", "allowed_in": "Raman and infrared", "gruneisen_parameter": 1.4, "slope_cm-1_per_GPa": 1.6, "kinetic_energy_and_motion": "La 87%"}, {"frequency_cm-1": 140, "symmetry": "B3", "allowed_in": "Raman and infrared", "gruneisen_parameter": 1.5, "slope_cm-1_per_GPa": 1.7, "kinetic_energy_and_motion": "La 62%, Gd 34%"}, {"frequency_cm-1": 141, "symmetry": "A", "allowed_in": "Raman", "gruneisen_parameter": 1.0, "slope_cm-1_per_GPa": 1.2, "kinetic_energy_and_motion": "La 65%, Gd 30%"}, {"frequency_cm-1": 142, "symmetry": "B2", "allowed_in": "Raman and infrared", "gruneisen_parameter": 1.5, "slope_cm-1_per_GPa": 1.7, "kinetic_energy_and_motion": "La 91%"}, {"frequency_cm-1": 144, "symmetry": "A", "allowed_in": "Raman", "gruneisen_parameter": 0.9, "slope_cm-1_per_GPa": 1.1, "kinetic_energy_and_motion": "La 92%"}, {"frequency_cm-1": 163, "symmetry": "A", "allowed_in": "Raman", "gruneisen_parameter": 1.4, "slope_cm-1_per_GPa": 1.9, "kinetic_energy_and_motion": "La 87%"}, {"frequency_cm-1": 166, "symmetry": "B1", "allowed_in": "Raman and infrared", "gruneisen_parameter": 1.7, "slope_cm-1_per_GPa": 2.4, "kinetic_energy_and_motion": "La 64%, Gd 28%"}, {"frequency_cm-1": 168, "symmetry": "B2", "allowed_in": "Raman and infrared", "gruneisen_parameter": 1.6, "slope_cm-1_per_GPa": 2.3, "kinetic_energy_and_motion": "La 78%"}, {"frequency_cm-1": 173, "symmetry": "B3", "allowed_in": "Raman and infrared", "gruneisen_parameter": 1.63, "slope_cm-1_per_GPa": 2.3, "kinetic_energy_and_motion": "La 83%"}, {"frequency_cm-1": 173, "symmetry": "B2", "allowed_in": "Raman and infrared", "gruneisen_parameter": 1.8, "slope_cm-1_per_GPa": 2.6, "kinetic_energy_and_motion": "La 85%"}, {"frequency_cm-1": 174, "symmetry": "B1", "allowed_in": "Raman and infrared", "gruneisen_parameter": 1.7, "slope_cm-1_per_GPa": 2.4, "kinetic_energy_and_motion": "La 82%"}, {"frequency_cm-1": 175, "symmetry": "A", "allowed_in": "Raman", "gruneisen_parameter": 1.82, "slope_cm-1_per_GPa": 2.6, "kinetic_energy_and_motion": "La 87%"}, {"frequency_cm-1": 176, "symmetry": "B1", "allowed_in": "Raman and infrared", "gruneisen_parameter": 1.55, "slope_cm-1_per_GPa": 2.2, "kinetic_energy_and_motion": "La 71%, Gd 22%"}, {"frequency_cm-1": 176, "symmetry": "B3", "allowed_in": "Raman and infrared", "gruneisen_parameter": 1.55, "slope_cm-1_per_GPa": 2.2, "kinetic_energy_and_motion": "La 86%"}, {"frequency_cm-1": 178, "symmetry": "B2", "allowed_in": "Raman and infrared", "gruneisen_parameter": 1.5, "slope_cm-1_per_GPa": 2.2, "kinetic_energy_and_motion": "La 91%"}, {"frequency_cm-1": 181, "symmetry": "B3", "allowed_in": "Raman and infrared", "gruneisen_parameter": 1.66, "slope_cm-1_per_GPa": 2.5, "kinetic_energy_and_motion": "La 89%"}, {"frequency_cm-1": 181, "symmetry": "A", "allowed_in": "Raman", "gruneisen_parameter": 1.72, "slope_cm-1_per_GPa": 2.6, "kinetic_energy_and_motion": "La 93%"}, {"frequency_cm-1": 215, "symmetry": "B3", "allowed_in": "Raman and infrared", "gruneisen_parameter": 1.15, "slope_cm-1_per_GPa": 2.0, "kinetic_energy_and_motion": "La 68%, O 20%"}, {"frequency_cm-1": 216, "symmetry": "B1", "allowed_in": "Raman and infrared", "gruneisen_parameter": 1.25, "slope_cm-1_per_GPa": 2.2, "kinetic_energy_and_motion": "La 68%, O 25%"}, {"frequency_cm-1": 219, "symmetry": "B2", "allowed_in": "Raman and infrared", "gruneisen_parameter": 1.01, "slope_cm-1_per_GPa": 1.8, "kinetic_energy_and_motion": "La 91%"}, {"frequency_cm-1": 224, "symmetry": "B3", "allowed_in": "Raman and infrared", "gruneisen_parameter": 1.64, "slope_cm-1_per_GPa": 3.0, "kinetic_energy_and_motion": "O 72%, La 27%; stretches La–O"}, {"frequency_cm-1": 225, "symmetry": "B1", "allowed_in": "Raman and infrared", "gruneisen_parameter": 1.68, "slope_cm-1_per_GPa": 3.1, "kinetic_energy_and_motion": "O 69%, La 31%"}, {"frequency_cm-1": 231, "symmetry": "B2", "allowed_in": "Raman and infrared", "gruneisen_parameter": 1.84, "slope_cm-1_per_GPa": 3.5, "kinetic_energy_and_motion": "O 84%; stretches La–O"}, {"frequency_cm-1": 240, "symmetry": "B2", "allowed_in": "Raman and infrared", "gruneisen_parameter": 2.52, "slope_cm-1_per_GPa": 5.0, "kinetic_energy_and_motion": "O 90%; stretches La–O"}, {"frequency_cm-1": 241, "symmetry": "A", "allowed_in": "Raman", "gruneisen_parameter": 2.25, "slope_cm-1_per_GPa": 4.5, "kinetic_energy_and_motion": "O 95%; stretches La–O"}, {"frequency_cm-1": 246, "symmetry": "B2", "allowed_in": "Raman and infrared", "gruneisen_parameter": 1.59, "slope_cm-1_per_GPa": 3.2, "kinetic_energy_and_motion": "O 94%; stretches La–O"}, {"frequency_cm-1": 247, "symmetry": "B1", "allowed_in": "Raman and infrared", "gruneisen_parameter": 2.0, "slope_cm-1_per_GPa": 4.1, "kinetic_energy_and_motion": "O 91%; stretches La–O"}, {"frequency_cm-1": 248, "symmetry": "B3", "allowed_in": "Raman and infrared", "gruneisen_parameter": 1.5, "slope_cm-1_per_GPa": 3.1, "kinetic_energy_and_motion": "O 94%; stretches La–O"}, {"frequency_cm-1": 248, "symmetry": "B1", "allowed_in": "Raman and infrared", "gruneisen_parameter": 1.72, "slope_cm-1_per_GPa": 3.5, "kinetic_energy_and_motion": "O 95%; stretches La–O"}, {"frequency_cm-1": 250, "symmetry": "B3", "allowed_in": "Raman and infrared", "gruneisen_parameter": 2.33, "slope_cm-1_per_GPa": 4.8, "kinetic_energy_and_motion": "O 92%; stretches La–O"}, {"frequency_cm-1": 251, "symmetry": "B1", "allowed_in": "Raman and infrared", "gruneisen_parameter": 1.61, "slope_cm-1_per_GPa": 3.3, "kinetic_energy_and_motion": "O 94%; stretches La–O"}, {"frequency_cm-1": 255, "symmetry": "A", "allowed_in": "Raman", "gruneisen_parameter": 1.82, "slope_cm-1_per_GPa": 3.8, "kinetic_energy_and_motion": "O 98%"}, {"frequency_cm-1": 257, "symmetry": "B3", "allowed_in": "Raman and infrared", "gruneisen_parameter": 1.39, "slope_cm-1_per_GPa": 2.9, "kinetic_energy_and_motion": "O 96%; stretches La–O"}, {"frequency_cm-1": 258, "symmetry": "B2", "allowed_in": "Raman and infrared", "gruneisen_parameter": 1.43, "slope_cm-1_per_GPa": 3.0, "kinetic_energy_and_motion": "O 96%; stretches La–O"}, {"frequency_cm-1": 258, "symmetry": "B1", "allowed_in": "Raman and infrared", "gruneisen_parameter": 1.66, "slope_cm-1_per_GPa": 3.5, "kinetic_energy_and_motion": "O 95%; stretches La–O"}, {"frequency_cm-1": 261, "symmetry": "B3", "allowed_in": "Raman and infrared", "gruneisen_parameter": 2.05, "slope_cm-1_per_GPa": 4.4, "kinetic_energy_and_motion": "O 92%; stretches La–O"}, {"frequency_cm-1": 262, "symmetry": "B2", "allowed_in": "Raman and infrared", "gruneisen_parameter": 1.85, "slope_cm-1_per_GPa": 4.0, "kinetic_energy_and_motion": "O 94%; stretches La–O"}, {"frequency_cm-1": 264, "symmetry": "A", "allowed_in": "Raman", "gruneisen_parameter": 1.63, "slope_cm-1_per_GPa": 3.5, "kinetic_energy_and_motion": "O 98%; stretches La–O"}, {"frequency_cm-1": 275, "symmetry": "B3", "allowed_in": "Raman and infrared", "gruneisen_parameter": 1.43, "slope_cm-1_per_GPa": 3.2, "kinetic_energy_and_motion": "O 97%; stretches La–O"}, {"frequency_cm-1": 276, "symmetry": "B2", "allowed_in": "Raman and infrared", "gruneisen_parameter": 2.08, "slope_cm-1_per_GPa": 4.7, "kinetic_energy_and_motion": "O 96%; stretches La–O"}, {"frequency_cm-1": 277, "symmetry": "A", "allowed_in": "Raman", "gruneisen_parameter": 1.68, "slope_cm-1_per_GPa": 3.8, "kinetic_energy_and_motion": "O 97%; stretches La–O"}, {"frequency_cm-1": 277, "symmetry": "B1", "allowed_in": "Raman and infrared", "gruneisen_parameter": 1.28, "slope_cm-1_per_GPa": 2.9, "kinetic_energy_and_motion": "O 96%"}, {"frequency_cm-1": 278, "symmetry": "B2", "allowed_in": "Raman and infrared", "gruneisen_parameter": 1.22, "slope_cm-1_per_GPa": 2.8, "kinetic_energy_and_motion": "O 96%; stretches La–O"}, {"frequency_cm-1": 279, "symmetry": "B3", "allowed_in": "Raman and infrared", "gruneisen_parameter": 1.82, "slope_cm-1_per_GPa": 4.2, "kinetic_energy_and_motion": "O 98%; stretches La–O"}, {"frequency_cm-1": 280, "symmetry": "A", "allowed_in": "Raman", "gruneisen_parameter": 1.53, "slope_cm-1_per_GPa": 3.5, "kinetic_energy_and_motion": "O 96%; stretches La–O"}, {"frequency_cm-1": 281, "symmetry": "B1", "allowed_in": "Raman and infrared", "gruneisen_parameter": 2.04, "slope_cm-1_per_GPa": 4.7, "kinetic_energy_and_motion": "O 96%; stretches La–O"}, {"frequency_cm-1": 286, "symmetry": "B3", "allowed_in": "Raman and infrared", "gruneisen_parameter": 2.13, "slope_cm-1_per_GPa": 5.0, "kinetic_energy_and_motion": "O 91%; stretches La–O"}, {"frequency_cm-1": 287, "symmetry": "B2", "allowed_in": "Raman and infrared", "gruneisen_parameter": 2.03, "slope_cm-1_per_GPa": 4.8, "kinetic_energy_and_motion": "O 92%; stretches La–O"}, {"frequency_cm-1": 291, "symmetry": "B1", "allowed_in": "Raman and infrared", "gruneisen_parameter": 2.26, "slope_cm-1_per_GPa": 5.4, "kinetic_energy_and_motion": "O 92%; stretches La–O"}, {"frequency_cm-1": 294, "symmetry": "A", "allowed_in": "Raman", "gruneisen_parameter": 1.58, "slope_cm-1_per_GPa": 3.8, "kinetic_energy_and_motion": "O 95%; stretches La–O"}, {"frequency_cm-1": 299, "symmetry": "A", "allowed_in": "Raman", "gruneisen_parameter": 2.01, "slope_cm-1_per_GPa": 5.0, "kinetic_energy_and_motion": "O 96%; stretches La–O"}, {"frequency_cm-1": 301, "symmetry": "B1", "allowed_in": "Raman and infrared", "gruneisen_parameter": 2.06, "slope_cm-1_per_GPa": 5.1, "kinetic_energy_and_motion": "O 96%; stretches La–O"}, {"frequency_cm-1": 302, "symmetry": "A", "allowed_in": "Raman", "gruneisen_parameter": 1.95, "slope_cm-1_per_GPa": 4.8, "kinetic_energy_and_motion": "O 97%; stretches La–O"}, {"frequency_cm-1": 307, "symmetry": "B3", "allowed_in": "Raman and infrared", "gruneisen_parameter": 2.17, "slope_cm-1_per_GPa": 5.5, "kinetic_energy_and_motion": "O 96%; stretches La–O"}, {"frequency_cm-1": 309, "symmetry": "B2", "allowed_in": "Raman and infrared", "gruneisen_parameter": 1.82, "slope_cm-1_per_GPa": 4.6, "kinetic_energy_and_motion": "O 96%; stretches La–O"}, {"frequency_cm-1": 309, "symmetry": "B2", "allowed_in": "Raman and infrared", "gruneisen_parameter": 1.85, "slope_cm-1_per_GPa": 4.7, "kinetic_energy_and_motion": "O 97%; stretches La–O"}, {"frequency_cm-1": 310, "symmetry": "B3", "allowed_in": "Raman and infrared", "gruneisen_parameter": 1.69, "slope_cm-1_per_GPa": 4.3, "kinetic_energy_and_motion": "O 96%; stretches La–O"}, {"frequency_cm-1": 311, "symmetry": "B1", "allowed_in": "Raman and infrared", "gruneisen_parameter": 2.09, "slope_cm-1_per_GPa": 5.4, "kinetic_energy_and_motion": "O 97%; stretches La–O"}, {"frequency_cm-1": 315, "symmetry": "A", "allowed_in": "Raman", "gruneisen_parameter": 1.26, "slope_cm-1_per_GPa": 3.3, "kinetic_energy_and_motion": "O 96%; stretches La–O"}, {"frequency_cm-1": 325, "symmetry": "A", "allowed_in": "Raman", "gruneisen_parameter": 1.91, "slope_cm-1_per_GPa": 5.1, "kinetic_energy_and_motion": "O 98%; stretches La–O"}, {"frequency_cm-1": 326, "symmetry": "A", "allowed_in": "Raman", "gruneisen_parameter": 1.27, "slope_cm-1_per_GPa": 3.4, "kinetic_energy_and_motion": "O 95%; stretches La–O"}, {"frequency_cm-1": 327, "symmetry": "B3", "allowed_in": "Raman and infrared", "gruneisen_parameter": 0.96, "slope_cm-1_per_GPa": 2.6, "kinetic_energy_and_motion": "O 97%"}, {"frequency_cm-1": 328, "symmetry": "B1", "allowed_in": "Raman and infrared", "gruneisen_parameter": 0.89, "slope_cm-1_per_GPa": 2.4, "kinetic_energy_and_motion": "O 97%; stretches La–O"}, {"frequency_cm-1": 331, "symmetry": "B2", "allowed_in": "Raman and infrared", "gruneisen_parameter": 1.04, "slope_cm-1_per_GPa": 2.8, "kinetic_energy_and_motion": "O 99%; stretches La–O"}, {"frequency_cm-1": 346, "symmetry": "B3", "allowed_in": "Raman and infrared", "gruneisen_parameter": 1.76, "slope_cm-1_per_GPa": 5.0, "kinetic_energy_and_motion": "O 99%; stretches La–O"}, {"frequency_cm-1": 348, "symmetry": "B2", "allowed_in": "Raman and infrared", "gruneisen_parameter": 1.49, "slope_cm-1_per_GPa": 4.3, "kinetic_energy_and_motion": "O 98%; stretches La–O"}, {"frequency_cm-1": 349, "symmetry": "B1", "allowed_in": "Raman and infrared", "gruneisen_parameter": 1.85, "slope_cm-1_per_GPa": 5.3, "kinetic_energy_and_motion": "O 99%; stretches La–O"}, {"frequency_cm-1": 352, "symmetry": "A", "allowed_in": "Raman", "gruneisen_parameter": 1.98, "slope_cm-1_per_GPa": 5.8, "kinetic_energy_and_motion": "O 99%; stretches La–O"}, {"frequency_cm-1": 353, "symmetry": "B3", "allowed_in": "Raman and infrared", "gruneisen_parameter": 1.31, "slope_cm-1_per_GPa": 3.8, "kinetic_energy_and_motion": "O 98%; stretches La–O"}, {"frequency_cm-1": 356, "symmetry": "B1", "allowed_in": "Raman and infrared", "gruneisen_parameter": 1.2, "slope_cm-1_per_GPa": 3.5, "kinetic_energy_and_motion": "O 98%; stretches La–O"}, {"frequency_cm-1": 361, "symmetry": "B2", "allowed_in": "Raman and infrared", "gruneisen_parameter": 1.59, "slope_cm-1_per_GPa": 4.8, "kinetic_energy_and_motion": "O 98%; stretches La–O"}, {"frequency_cm-1": 364, "symmetry": "B2", "allowed_in": "Raman and infrared", "gruneisen_parameter": 1.65, "slope_cm-1_per_GPa": 5.0, "kinetic_energy_and_motion": "O 99%; stretches La–O"}, {"frequency_cm-1": 365, "symmetry": "B1", "allowed_in": "Raman and infrared", "gruneisen_parameter": 1.74, "slope_cm-1_per_GPa": 5.2, "kinetic_energy_and_motion": "O 99%; stretches La–O"}, {"frequency_cm-1": 366, "symmetry": "B3", "allowed_in": "Raman and infrared", "gruneisen_parameter": 1.87, "slope_cm-1_per_GPa": 5.6, "kinetic_energy_and_motion": "O 99%; stretches La–O"}, {"frequency_cm-1": 377, "symmetry": "B3", "allowed_in": "Raman and infrared", "gruneisen_parameter": 1.75, "slope_cm-1_per_GPa": 5.4, "kinetic_energy_and_motion": "O 99%; stretches La–O"}, {"frequency_cm-1": 378, "symmetry": "B2", "allowed_in": "Raman and infrared", "gruneisen_parameter": 1.82, "slope_cm-1_per_GPa": 5.7, "kinetic_energy_and_motion": "O 99%; stretches La–O"}, {"frequency_cm-1": 378, "symmetry": "B1", "allowed_in": "Raman and infrared", "gruneisen_parameter": 1.71, "slope_cm-1_per_GPa": 5.3, "kinetic_energy_and_motion": "O 99%; stretches La–O"}, {"frequency_cm-1": 452, "symmetry": "A", "allowed_in": "Raman", "gruneisen_parameter": 0.81, "slope_cm-1_per_GPa": 3.0, "kinetic_energy_and_motion": "O 96%; stretches La–O"}, {"frequency_cm-1": 472, "symmetry": "B3", "allowed_in": "Raman and infrared", "gruneisen_parameter": 1.06, "slope_cm-1_per_GPa": 4.1, "kinetic_energy_and_motion": "O 96%; stretches La–O"}, {"frequency_cm-1": 478, "symmetry": "B2", "allowed_in": "Raman and infrared", "gruneisen_parameter": 1.06, "slope_cm-1_per_GPa": 4.2, "kinetic_energy_and_motion": "O 96%; stretches La–O"}, {"frequency_cm-1": 480, "symmetry": "B1", "allowed_in": "Raman and infrared", "gruneisen_parameter": 1.04, "slope_cm-1_per_GPa": 4.1, "kinetic_energy_and_motion": "O 96%; stretches La–O"}, {"frequency_cm-1": 496, "symmetry": "B1", "allowed_in": "Raman and infrared", "gruneisen_parameter": 1.28, "slope_cm-1_per_GPa": 5.2, "kinetic_energy_and_motion": "O 96%; stretches La–O"}, {"frequency_cm-1": 497, "symmetry": "B3", "allowed_in": "Raman and infrared", "gruneisen_parameter": 1.28, "slope_cm-1_per_GPa": 5.2, "kinetic_energy_and_motion": "O 96%; stretches La–O"}, {"frequency_cm-1": 498, "symmetry": "B2", "allowed_in": "Raman and infrared", "gruneisen_parameter": 1.3, "slope_cm-1_per_GPa": 5.3, "kinetic_energy_and_motion": "O 96%; stretches La–O"}, {"frequency_cm-1": 501, "symmetry": "A", "allowed_in": "Raman", "gruneisen_parameter": 1.07, "slope_cm-1_per_GPa": 4.4, "kinetic_energy_and_motion": "O 100%; stretches La–O"}, {"frequency_cm-1": 505, "symmetry": "A", "allowed_in": "Raman", "gruneisen_parameter": 1.19, "slope_cm-1_per_GPa": 4.9, "kinetic_energy_and_motion": "O 99%; stretches La–O"}, {"frequency_cm-1": 510, "symmetry": "A", "allowed_in": "Raman", "gruneisen_parameter": 1.2, "slope_cm-1_per_GPa": 5.1, "kinetic_energy_and_motion": "O 100%; stretches La–O"}, {"frequency_cm-1": 517, "symmetry": "B1", "allowed_in": "Raman and infrared", "gruneisen_parameter": 1.32, "slope_cm-1_per_GPa": 5.7, "kinetic_energy_and_motion": "O 97%; stretches La–O"}, {"frequency_cm-1": 518, "symmetry": "B2", "allowed_in": "Raman and infrared", "gruneisen_parameter": 1.36, "slope_cm-1_per_GPa": 5.8, "kinetic_energy_and_motion": "O 97%; stretches La–O"}, {"frequency_cm-1": 519, "symmetry": "A", "allowed_in": "Raman", "gruneisen_parameter": 1.31, "slope_cm-1_per_GPa": 5.6, "kinetic_energy_and_motion": "O 97%; stretches La–O"}, {"frequency_cm-1": 522, "symmetry": "B3", "allowed_in": "Raman and infrared", "gruneisen_parameter": 1.29, "slope_cm-1_per_GPa": 5.6, "kinetic_energy_and_motion": "O 97%; stretches La–O"}, {"frequency_cm-1": 524, "symmetry": "A", "allowed_in": "Raman", "gruneisen_parameter": 1.38, "slope_cm-1_per_GPa": 5.9, "kinetic_energy_and_motion": "O 97%; stretches La–O"}], "bulk_modulus_GPa": 121, "percent_change_of_axes_for_1_percent_of_volume": {"a": 0.33, "b": 0.34, "c": 0.33}}, "structure": {"cell": {"a": 11.294, "b": 11.302, "c": 11.319}, "sites": [["La", "4a", 0.2208, 0, 0.25], ["La", "4a", 0.724, 0, 0.25], ["La", "4b", 0.25, 0.7783, 0], ["La", "4c", 0, 0.25, 0.2186], ["La", "4c", 0, 0.25, 0.7234], ["La", "8d", 0.0011, 0.0038, 0.9975], ["Gd", "4b", 0.25, 0.2811, 0], ["O", "8d", 0.1006, 0.1375, 0.3713], ["O", "8d", 0.108, 0.3556, 0.8741], ["O", "8d", 0.1284, 0.1019, 0.6405], ["O", "8d", 0.129, 0.3973, 0.1356], ["O", "8d", 0.1391, 0.3725, 0.6027], ["O", "8d", 0.1442, 0.1335, 0.0978]], "relaxed_in": "r²SCAN", "starting_structure": "a guess, made by putting other elements into another crystal's structure, and relaxing or resizing it with learned potentials"}, "ground_state": {"method": "r²SCAN", "program": "dft", "energy_above_hull_meV_per_atom": 8, "magnetic_order": "ferromagnetic", "kind_of_order_is_decided_in_this_method": false}, "notes_on_the_results": {"notes": ["A separate calculation of its harmonic spectrum, by frozen waves, found no imaginary mode at its own wavevectors.", "The remaining notes are on the crystal's structure and ground state.", "The magnetic order is undecided, since the lowest states are too close to rank with confidence."]}, "run_times": {"this_property": ["r²SCAN relaxation in a fixed cell, 6 runs (40 atoms, 72 k-points, spin-polarised): from 1.8 min (1 step) to 4.5 min (4 steps) on 16 vCPUs (AMD EPYC), summing to 20 min.", "r²SCAN finite-difference Γ-point phonons with their ground state, 3 runs (40 atoms, 16 k-points, spin-polarised): 40 to 49 min each on 16 vCPUs (Intel Xeon), summing to 2.3 h.", "Together these used 42 vCPU-hours."]}}